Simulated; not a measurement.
{"formula": "ZrVCo2", "space_group": "Pnma", "property": "Bader charges", "method": {"name": "r²SCAN, with Bader's analysis of the density", "program": "our DFT code", "known_error": "In our tests on over 100 crystals, our DFT code's and VASP's mean charges of an element differed by 0.01 e in the median, and by about 0.3 e at most, in perchlorates, where our DFT code's match a calculation with all the electrons."}, "notes": ["Sites are numbered by element in the order of the structure's list, and are given only where an element's atoms differ by 0.05 e or more.", "A Bader charge is not an oxidation state: in a salt it's usually smaller, and in an alloy it also counts how the atoms share the space.", "Our own script averages the atoms' charges, and gives any maximum of the density on a bond between two like atoms of a non-metal or metalloid to those atoms.", "Electrons between the atoms, as in an electride, count as an atom's unless the density has a maximum there.", "The remaining notes are on the crystal's structure and ground state.", "r²SCAN puts the magnetic metals Cr, Fe and Co too low in energy beside many of their compounds, so one that has been made can seem unstable, most of all where that element is among its competing phases."], "caution": "The crystal's structure or ground state is in some doubt; see the notes after the results.", "values": {"mean_charges_e": {"Zr": 1.45, "V": 0.74, "Co": -1.1}, "charges_of_unlike_sites_e": {"Co1": -1.01, "Co2": -1.19}, "mean_basin_volumes_Å3": {"Zr": 13.6, "V": 11.0, "Co": 15.5}}, "structure": {"cell": {"a": 5.96, "b": 4.154, "c": 8.993}, "sites": [["Zr", "4c", 0.2243, 0.25, 0.1679], ["V", "4c", 0.4449, 0.25, 0.8831], ["Co", "4c", 0.0466, 0.25, 0.8742], ["Co", "4c", 0.2295, 0.25, 0.4534]], "relaxed_in": "r²SCAN", "starting_structure": "a calculated one from the Alexandria database"}, "ground_state": {"method": "r²SCAN", "program": "our DFT code", "energy_above_hull_meV_per_atom": 166, "magnetic_order": "antiferromagnetic", "kind_of_order_is_decided_in_this_method": false}, "notes_on_the_results": {"notes": ["The remaining notes are on the crystal's structure and ground state.", "The magnetic order is undecided, since the lowest states are too close to rank with confidence. Only some starts reach its moments, and DFT often gives such a metal moments that the real one lacks, so this one's may not be real."]}, "run_times": {"this_property": ["Our DFT code, r²SCAN single point with Bader charges (32 atoms, 192 k-points, spin-polarised): 5.1 min on 16 vCPUs (Intel Xeon)."]}}